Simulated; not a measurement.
{"formula": "Ba2RhPt3Bi4", "space_group": "P-4m2", "property": "optical response and colour of a metal", "method": {"name": "r²SCAN+rVV10", "program": "dft", "known_error": "In our tests on 21 metals, its reflectance near 633 nm missed the measured one by 4 percentage points in the median, but by 19 to 28 in copper, TiN and AuAl₂, and in an earlier test by 38 in VN."}, "notes": ["The spectrum is that of independent particles, without local fields or spin–orbit coupling. The free electrons' damping isn't calculated, but taken as 0.1 eV. The transitions between bands are smeared by 0.1 eV, and their lifetimes, which would smooth peaks and dips, are left out.", "A reflectance is a flat surface's at normal incidence, and the colour is that of its mirror reflection in daylight. They and ε are means over polarisations. The film is free-standing and has that mean ε, and the sunlight is AM1.5G. The sphere is far smaller than the wavelength, and a value for a range is a mean over photon energy.", "The lowest plasmon is taken as the first energy at which ε₁ rises through zero with an ε₂ under 2, or under 5 if that zero is sharp. The strongest peak of energy loss can lie far higher. Over 8 eV ε₁ often grazes zero, so the plasmon can be many eV wide, and another zero could have counted. Its energy hasn't been tested against measurement."], "structure": {"cell": {"a": 4.903, "c": 10.718}, "sites": [["Ba", "2g", 0, 0.5, 0.2429], ["Rh", "1a", 0, 0, 0], ["Pt", "1b", 0.5, 0.5, 0], ["Pt", "2g", 0, 0.5, 0.6245], ["Bi", "1c", 0.5, 0.5, 0.5], ["Bi", "1d", 0, 0, 0.5], ["Bi", "2g", 0, 0.5, 0.8823]], "relaxed_in": "r²SCAN+rVV10", "starting_structure": "a calculated one from the Alexandria database"}, "values": {"unscreened_plasma_energy_of_free_electrons_eV": 3.9, "least_unscreened_plasma_energy_over_polarisations_eV": 1.91, "polarisation_of_plasmon_and_onset": "across c", "lowest_plasmon_eV": 11.03, "interband_onset_eV": null, "reflectance_percent": {"450 nm": 39, "550 nm": 44, "633 nm": 47, "650 nm": 47}, "permittivity_at_633_nm": {"ε1": -0.65, "ε2": 13}, "interband_ε2": {"0.5 eV": 39, "0.75 eV": 32, "1 eV": 28, "1.25 eV": 23, "1.5 eV": 15, "2 eV": 12, "3 eV": 9.3, "5 eV": 9.2}, "plasmonic_quality_−ε1/ε2_at_633_nm": 0.05, "colour_CIELAB": {"L*": 72, "a*": 3, "b*": 6, "C*": 7}, "sunlight_absorbed_by_an_opaque_piece_percent": 46, "daylight_through_a_10_nm_film_percent": 39, "width_of_hyperbolic_range_eV": 0.0, "absorption_of_a_small_sphere_in_water_um2_per_um3": {"400 to 700 nm": 21, "700 to 1350 nm": 7.6}, "mean_interband_ε2_from_800_to_2500_nm": 27}, "ground_state": {"method": "r²SCAN+rVV10", "program": "dft", "energy_above_hull_meV_per_atom": 22, "magnetic_order": "none"}, "notes_on_the_results": {"notes": ["The free electrons' plasma energy is 3.90 eV (4.6 across c and 1.9 along c). The plasmon is given for light polarised across c, where the crystal conducts best. That polarisation's ε₁ first rises through zero at 2.37 eV, but with an ε₂ of 9.2 that is too damped to count as a plasmon. The lowest zero that is sharp, or has little loss, is the plasmon at 11.03 eV.", "Up to 8 eV, the mean ε₂ of the transitions between bands has a local peak of 9.4 at 4.9 eV. For light polarised across c, the ε₂ of the transitions between bands is already over 1 at 0.3 eV, the lowest energy that is looked at, so no onset is given. A clear window, in which it stays under 1 just above the plasmon, is looked for only where the plasmon lies under 5 eV.", "At 633 nm, by axis, ε is −2.4 + 13i across c and 2.8 + 11i along c. Depending on the polarisation, it reflects 51% across c and 41% along c, a contrast of 10 points.", "The absorption of a small sphere of it in water has no strong, clear peak between 0.5 and 5 eV, but rises to 50 μm² per μm³ by 5 eV. The sphere's plasmon needs ε₁ near −3.5 and a small ε₂.", "From 0.3 eV, the lowest energy that is looked at, to 1.04 eV, ε₁ is negative for one polarisation and positive for another, and that is the widest of several such stretches. But to count as hyperbolic it has to be larger in size than ε₂ in both, and no such range is 0.05 eV wide. Within that stretch it comes nearest at 0.68 eV, where ε is −44 + 39i across c and 20 + 38i along c."]}, "run_times": {"this_property": ["r²SCAN+rVV10 single point with independent-particle optics (10 atoms, 256 k-points, 128-point k-mesh for the optics, 180 bands, k·p interpolation between the k-points): 2.4 min on 4 vCPUs (AMD EPYC)."]}}